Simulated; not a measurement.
{"formula": "RuP2", "space_group": "Pnnm", "property": "the gap and the moments in a hybrid functional", "method": {"name": "a hybrid functional, starting from the crystal as relaxed in r²SCAN", "program": "dft", "settings": {"hybrid": "PBE0"}, "run_in": "PBE0", "as_run": ["The DFT code calculated the crystal as relaxed in r²SCAN, with no atom moved, in PBE0, which has 25% exact exchange at every range, with the rest of exchange and correlation from PBE."], "in_general": "Bands and any moments are made self-consistent in the hybrid from the ground state's magnetic order, with atoms held and without spin–orbit coupling. The less a crystal screens, the more exact exchange it needs. In our tests against 125 nonmagnetic solids' measured gaps, HSE06 was mostly nearer where PBE0 gave under 5 eV, which averaged 0.5 too wide. PBE0 was nearer above. Beyond 6.5 eV both fell short. The DFT code gives the levels and the moments, and our own scripts find the band edges among them."}, "notes": ["The DFT code calculated the crystal as relaxed in r²SCAN, with no atom moved, in PBE0, which has 25% exact exchange at every range, with the rest of exchange and correlation from PBE."], "structure": {"cell": {"a": 5.116, "b": 5.902, "c": 2.896}, "sites": [["Ru", "2a", 0, 0, 0], ["P", "4g", 0.1628, 0.3736, 0]], "relaxed_in": "r²SCAN", "starting_structure": "a measured one from the Crystallography Open Database"}, "values": {"band_gap_by_PBE0_in_eV": 1.7}, "notes_on_the_results": {"notes": ["Band gap (PBE0): 1.70 eV, indirect, from the zone-boundary point k = (0, 0.5, 0.5) to a point near k = (0, 0, 0.2). The least direct gap is 2.47 eV, at a point near k = (0, 0.27, 0.24). r²SCAN's own gap is 0.62 eV, from a point near k = (0.49, 0.5, 0.14) to a point near k = (0, 0, 0.22), and its least direct gap is 1.12 eV. Here k is in the reciprocal axes of the conventional cell."]}, "run_times": {"this_calculation": ["PBE0 single point (6 atoms, 250 k-points): 14 s on 16 vCPUs (Intel Xeon).", "PBE0 single point with band energies (6 atoms, 250 k-points, bands at 7 k-points): 12 s on 16 vCPUs (AMD EPYC).", "Together these used 6.9 vCPU-minutes."]}}